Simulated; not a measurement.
{"formula": "Sc4Pt3In", "space_group": "P4/mmm", "property": "relaxed structure and formation energy", "method": {"name": "r²SCAN", "program": "our DFT code", "known_error": "On alloys and other crystals with few anions or none in our tests, it missed measured formation enthalpies by 0.05 eV per atom and volumes by 1.5% on average. Its competing phases and elements may have used any of our builds. Put on one zero, their energies agreed within 0.13 meV per atom in nine of ten, but about one magnetic run in fifty ended in another state."}, "notes": ["A learned potential took the relaxation's first steps, and DFT finished it. No distortion of lower symmetry was looked for, except any that an order of spins or orbitals brings, so the crystal may be unstable against one.", "The values with spin–orbit coupling rest on a further run, with no atom moved. All the others leave it out. In our tests on six compounds, our DFT code and VASP differed by 0.01 eV per atom on average in the coupling's effect on the formation energy.", "The hull is built from a list of measured and predicted phases of these elements, in the same method. Most of those were relaxed by a learned potential and then loosely by DFT, which in a few left the potential's cell as it was.", "In our tests the cohesive energies of 22 transition metals missed by 0.4 eV per atom on average, and a compound carries its elements' errors in proportion.", "The states at the Fermi level are averaged over about 0.1 eV.", "A label such as Pt1 counts that element's sites, in the structure's order.", "The formation energy is relative to hcp Sc (ferromagnetic in r²SCAN, unlike the real metal; the moments lower that metal by about 40 meV per Sc atom), fcc Pt and tetragonal In.", "Our list of phases has no other structure of this formula, so none was compared."], "values": {"formation_energy_eV_per_atom": -1.081, "energy_above_hull_meV_per_atom": 66, "cohesive_energy_eV_per_atom": 5.53, "band_gap_eV": 0.0, "states_at_fermi_level_per_eV_per_atom": 0.52, "unenhanced_sommerfeld_coefficient_mJ_per_K2_per_mol_of_atoms": 1.22, "density_g_per_cm3": 9.75, "volume_Å3_per_atom": 18.73, "magnetic_order": "none", "formation_energy_with_spin_orbit_eV_per_atom": -1.065, "band_gap_with_spin_orbit_eV": 0.0, "states_at_fermi_level_with_spin_orbit_per_eV_per_atom": 0.52, "dimensions_of_bonding": 3, "is_polar": false, "nearest_neighbours_Å": {"Sc–Pt": 2.84, "Sc–In": 2.95}, "neighbours": {"Sc": "6 Pt (4 at 2.84 and 2 at 2.95 Å), 2 In at 2.95 Å and 6 Sc (1 at 3.20, 4 at 3.32 and 1 at 3.58 Å)", "Pt1": "8 Sc at 2.84 Å and 6 Pt (4 at 3.32 and 2 at 3.39 Å)", "Pt2": "8 Sc at 2.95 Å, 4 In at 3.32 Å and 2 Pt at 3.39 Å", "Pt3": "8 Sc at 2.84 Å, 4 Pt at 3.32 Å and 2 In at 3.39 Å", "In": "8 Sc at 2.95 Å and 6 Pt (4 at 3.32 and 2 at 3.39 Å)"}, "lowest_mixture_of_other_formulas": [{"formula": "ScPt", "space_group": "Cmcm", "share_of_atoms": 0.528, "formation_energy_eV_per_atom": -1.32, "structure_is_from": "OQMD"}, {"formula": "Sc11Pt4In9", "space_group": "Cmmm", "share_of_atoms": 0.333, "formation_energy_eV_per_atom": -0.869, "structure_is_from": "Alexandria"}, {"formula": "Sc3Pt2", "space_group": "P-3m1", "share_of_atoms": 0.139, "formation_energy_eV_per_atom": -1.157, "structure_is_from": "OQMD"}], "energy_above_that_mixture_meV_per_atom": 66}, "structure": {"cell": {"a": 4.7, "c": 6.783}, "sites": [["Sc", "4i", 0, 0.5, 0.2362], ["Pt", "1a", 0, 0, 0], ["Pt", "1b", 0, 0, 0.5], ["Pt", "1c", 0.5, 0.5, 0], ["In", "1d", 0.5, 0.5, 0.5]], "relaxed_in": "r²SCAN", "before_relaxation": {"source": "a calculated one from the Alexandria database", "space_group": "P4/mmm", "cell": {"a": 4.761, "c": 6.703}, "sites": [["Sc", "4i", 0, 0.5, 0.236], ["Pt", "1a", 0, 0, 0], ["Pt", "1b", 0, 0, 0.5], ["Pt", "1c", 0.5, 0.5, 0], ["In", "1d", 0.5, 0.5, 0.5]]}}, "notes_on_the_results": {"notes": ["The ScPt in the mixture lies 15 meV per atom below a measured form, which is in space group Pm-3m (COD 1523662).", "No lower state came from starting with parallel or opposed spins."]}, "run_times": {"relaxation_and_ground_state": ["The learned potential PET-MAD, first guess at the structure, which DFT may not use (8 atoms): 18 s on 4 vCPUs (AMD EPYC).", "Our DFT code, r²SCAN single point, 9 runs (8 atoms): from 8 s (216 k-points, light settings) to 15 s (576 k-points) on 4 vCPUs (AMD EPYC), summing to 98 s.", "Our DFT code, r²SCAN single point, 2 runs (16 atoms, 108 k-points, spin-polarised, light settings): 11 to 12 s each on 16 vCPUs (AMD EPYC).", "Our DFT code, r²SCAN relaxation (8 atoms, 256 k-points, 5 steps): 16 s on 4 vCPUs (AMD EPYC).", "Our DFT code, r²SCAN single point with band energies (8 atoms, 294 k-points, bands at 157 k-points): 18 s on 4 vCPUs (AMD EPYC).", "Our DFT code, r²SCAN single point with density of states (8 atoms, 108 k-points, 864-point k-mesh for the density of states): 16 s on 4 vCPUs (AMD EPYC).", "Our DFT code, r²SCAN+SOC single point with density of states (8 atoms, 108 k-points, 864-point k-mesh for the density of states): 17 s on 16 vCPUs (AMD EPYC).", "Together these used 22 vCPU-minutes."]}}